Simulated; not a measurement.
{"formula": "Ba4MgGe2N6", "space_group": "Fddd", "property": "electric field gradients and quadrupole couplings", "method": {"name": "r²SCAN", "program": "dft", "known_error": "In our tests on 74 crystals, 83 quadrupole couplings of various elements lay typically 10% from the measured ones, and within 25% four times in five, though small ones can be far off."}, "notes": ["The gradients are for atoms at rest. Vzz is the tensor's principal value of largest size. A coupling is the size of eQVzz/h, for the isotope's tabulated quadrupole moment Q (Stone, IAEA, INDC(NDS)-0833, 2021). A site's number counts its element's sites in the structure's order.", "The remaining notes are on the crystal's structure and ground state.", "The gap in r²SCAN is typically 20 to 30% too narrow, by our tests."], "caution": "Some of these results are doubtful; see the notes after them.", "values": {"sites": {"Ba1": {"Vzz_1e21_V_per_m2": -5.7, "asymmetry": 0.29, "isotope": "137Ba", "quadrupole_coupling_size_MHz": 32.5, "highest_NQR_line_MHz": 16.5}, "Ba2": {"Vzz_1e21_V_per_m2": -10.7, "asymmetry": 0.99, "isotope": "137Ba", "quadrupole_coupling_size_MHz": 60.9, "highest_NQR_line_MHz": 35.1}, "Mg": {"Vzz_1e21_V_per_m2": 4.76, "asymmetry": 0.09, "isotope": "25Mg", "quadrupole_coupling_size_MHz": 22.9, "highest_NQR_line_MHz": 6.86}, "Ge": {"Vzz_1e21_V_per_m2": 7.97, "asymmetry": 0.43, "isotope": "73Ge", "quadrupole_coupling_size_MHz": 37.8, "highest_NQR_line_MHz": 6.19}, "N1": {"Vzz_1e21_V_per_m2": -2.97, "asymmetry": 0.98, "isotope": "14N", "quadrupole_coupling_size_MHz": 1.47, "highest_NQR_line_MHz": 1.46}, "N2": {"Vzz_1e21_V_per_m2": 2.44, "asymmetry": 0.48, "Vzz_axis": "towards a neighbouring Ge", "isotope": "14N", "quadrupole_coupling_size_MHz": 1.21, "highest_NQR_line_MHz": 1.05}}}, "structure": {"origin_choice": 2, "cell": {"a": 8.175, "b": 11.362, "c": 20.719}, "sites": [["Ba", "16g", 0.125, 0.125, 0.2936], ["Ba", "16g", 0.125, 0.125, 0.4761], ["Mg", "8a", 0.125, 0.125, 0.125], ["Ge", "16e", 0.4624, 0.125, 0.125], ["N", "16f", 0.125, 0.5011, 0.125], ["N", "32h", 0.0759, 0.3677, 0.4457]], "relaxed_in": "r²SCAN", "starting_structure": "a guess, made by putting other elements into another crystal's structure, and relaxing or resizing it with learned potentials"}, "ground_state": {"method": "r²SCAN", "program": "dft", "energy_above_hull_meV_per_atom": 0, "magnetic_order": "none"}, "notes_on_the_results": {"notes": ["By Löwdin's projections, N1's p orbital along the axis of Vzz holds 1.53 electrons, and the two across it 1.38 each on average; N2's p orbital along the axis of Vzz holds 1.35 electrons, and the two across it 1.52 each on average. These counts move charge from anions to cations, so they compare only between sites with like neighbours, and to about 0.03 electron. In our tests an imbalance of under 0.2 electron followed the gradient poorly.", "Where the asymmetry is near 1, Vzz's sign and axis say little."]}, "run_times": {"this_property": ["r²SCAN single point with electric field gradients (26 atoms, 96 k-points): 12 s on 16 vCPUs (AMD EPYC).", "r²SCAN single point (26 atoms, 96 k-points): 21 s on 16 vCPUs (AMD EPYC).", "Together these used 8.8 vCPU-minutes."]}}